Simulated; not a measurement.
{"formula": "Ba5Sn2Bi", "space_group": "I4/mcm", "property": "Bader charges", "method": {"name": "r²SCAN, with Bader's analysis of the density", "program": "our DFT code", "known_error": "In our tests on over 100 crystals, our DFT code's and VASP's mean charges of an element differed by 0.01 e in the median, and by about 0.3 e at most, in perchlorates, where our DFT code's match a calculation with all the electrons."}, "notes": ["Sites are numbered by element in the order of the structure's list, and are given only where an element's atoms differ by 0.05 e or more.", "A Bader charge is not an oxidation state: in a salt it's usually smaller, and in an alloy it also counts how the atoms share the space.", "Our own script averages the atoms' charges, and gives any maximum of the density on a bond between two like atoms of a non-metal or metalloid to those atoms.", "Electrons between the atoms, as in an electride, count as an atom's unless the density has a maximum there.", "The values leave out spin–orbit coupling.", "The remaining notes are on the crystal's structure and ground state.", "r²SCAN can give a metal moments that are too large, or that the real one lacks, and can choose the wrong order."], "caution": "The crystal's structure or ground state is in some doubt; see the notes after the results.", "values": {"mean_charges_e": {"Ba": 1.12, "Sn": -1.71, "Bi": -1.95}, "charges_of_unlike_sites_e": {"Ba1": 1.17, "Ba2": 1.1}, "mean_basin_volumes_Å3": {"Ba": 35.0, "Sn": 52.0, "Bi": 65.8}, "electrons_outside_the_atoms_per_formula_unit": 0.21}, "structure": {"cell": {"a": 9.17, "c": 16.684}, "sites": [["Ba", "4c", 0, 0, 0], ["Ba", "16l", 0.172, 0.672, 0.1442], ["Sn", "8h", 0.3838, 0.8838, 0], ["Bi", "4a", 0, 0, 0.25]], "relaxed_in": "r²SCAN", "starting_structure": "a calculated one from the Alexandria database"}, "ground_state": {"method": "r²SCAN", "program": "our DFT code", "energy_above_hull_meV_per_atom": 3, "magnetic_order": "ferromagnetic", "kind_of_order_is_decided_in_this_method": false}, "notes_on_the_results": {"notes": ["The density has maxima away from the nuclei, whose 0.21 electrons per formula unit belong to no atom.", "The remaining notes are on the crystal's structure and ground state.", "The magnetic order is undecided, since a rougher run with opposed spins, which are slight within the atomic spheres, ended near or below parallel spins and wasn't followed up."]}, "run_times": {"this_property": ["Our DFT code, r²SCAN single point with Bader charges (16 atoms, 75 k-points, spin-polarised): 36 s on 16 vCPUs (AMD EPYC)."]}}